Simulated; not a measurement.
{"formula": "Nb2V3Mn", "space_group": "R-3m", "property": "altermagnetism and spin splitting", "method": {"name": "r²SCAN", "program": "dft", "known_error": "Its classing of a given order agreed with a second analysis for all 137 antiferromagnets in our tests, so it is as sure as the calculated order and structure."}, "caution": "The crystal's structure or ground state is in some doubt; see the notes after the results.", "structure": {"cell": {"a": 5.044, "c": 11.937}, "sites": [["Nb", "6c", 0, 0, 0.3745], ["V", "9d", 0.5, 0, 0.5], ["Mn", "3a", 0, 0, 0]], "relaxed_in": "r²SCAN", "starting_structure": "a calculated one from the Alexandria database"}, "values": {"is_altermagnet": false, "largest_spin_moment_within_a_sphere_μB": 0.83}, "ground_state": {"method": "r²SCAN", "program": "dft", "energy_above_hull_meV_per_atom": 0, "magnetic_order": "antiferromagnetic", "kind_of_order_is_decided_in_this_method": false}, "notes_on_the_results": {"notes": ["In the calculated order, spins are opposed in 1/3 of the Mn–Mn pairs at 4.93 Å and in 2/3 at 5.04 Å. The real crystal's pattern can be another.", "It isn't an altermagnet, since a translation takes one spin's atoms to the other's, which makes the two spins' bands the same at every k-point. None of the orders that were searched is one.", "The remaining notes are on the crystal's structure and ground state.", "The magnetic order is undecided, since the lowest states are too close to rank with confidence. DFT often gives a metal weak moments that the real one lacks, so this one's may not be real."]}}